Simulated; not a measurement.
{"formula": "LuV2O6", "space_group": "P-1", "property": "orbital make-up of the electronic states", "method": {"name": "r²SCAN+U (U = 1 eV on V), with Löwdin's projections of the states", "program": "our DFT code", "known_error": "In our tests on eleven compounds of Cr to Ni, VASP's U, which acts on other orbitals than our DFT code's, gave the d states 1 to 9 points more of the valence edge, in one made the lowest empty state another band's, and moved the d states' centre up by up to 0.4 eV and the anion's p down by up to 0.6 in the five where those were compared, while another choice of orbitals often changes a share by 10 to 60% of itself."}, "notes": ["Our DFT code projects the states on free atoms' orbitals, made orthogonal by Löwdin's method, and our own script averages over energy, so counts and shares are approximate.", "A shell's centre is the mean energy of the middle 80% of its filled states, over all its element's atoms, and its marks are the means around their 10% and 90% points. Its count includes its share of the bonds, so a formally empty shell has one too.", "What a shell has below the lowest energy that is counted, as in the 2s bands of N, O and F, is left out, so its count can be short.", "Energies are from the valence-band top, and states are counted down to −12 eV. A shell may have gaps between its marks, so its centre is a mean and needn't be a level. Weight in a distant band can pull a mark far out, and the centre too.", "The U lowers the filled states of the shell that it acts on and raises the empty ones, so these figures depend on its size.", "The shares of the highest filled and the lowest empty state are means over any states that are degenerate with them. Those within 0.3 eV can differ, since a flatter band nearby can outweigh that state.", "The rest of the states lies in shells that aren't named, such as most elements' outer s, or in no orbital, as between the atoms. Most metals' empty p shells aren't projected on, so their neighbours' counts and shares take in part of that weight.", "The d shell of Lu is wide enough to take in part of the neighbours' states, so its weight in the filled states can be too high.", "r²SCAN puts Lu's filled 4f levels too high, so their centre is too shallow.", "These states are calculated without spin–orbit coupling, which would split Lu 4f.", "The remaining notes are on the crystal's structure and ground state.", "r²SCAN+U can choose the wrong magnetic order, or give one to a crystal that really has none.", "A U can give moments to a compound with one d electron that really has none, as it does the metal SrVO₃, and VO₂, whose ions really pair.", "With a U, an order of the d orbitals can distort a crystal far more than it really does."], "caution": "The crystal's structure or ground state is in some doubt; see the notes after the results.", "structure": {"cell": {"a": 5.083, "b": 6.584, "c": 7.247, "alpha": 74.67, "beta": 69.52, "gamma": 69.78}, "sites": [["Lu", "2i", 0.0266, 0.0337, 0.2197], ["V", "2i", 0.2476, 0.3572, 0.3547], ["V", "2i", 0.2823, 0.3794, 0.8333], ["O", "2i", 0.1415, 0.3836, 0.1238], ["O", "2i", 0.1774, 0.4487, 0.5865], ["O", "2i", 0.188, 0.1199, 0.8971], ["O", "2i", 0.1988, 0.1053, 0.4491], ["O", "2i", 0.3478, 0.7061, 0.2243], ["O", "2i", 0.381, 0.6923, 0.7439]], "relaxed_in": "r²SCAN+U (U = 1 eV on V)", "starting_structure": "a calculated one from the Alexandria database"}, "values": {"filled_shells": {"Lu 5d": {"electrons_per_atom": 1.1, "centre_eV": -4.4, "lower_mark_eV": -5.9, "upper_mark_eV": -2.3}, "Lu 4f": {"electrons_per_atom": 14.0, "centre_eV": -3.15, "lower_mark_eV": -3.6, "upper_mark_eV": -2.6}, "V 3d": {"electrons_per_atom": 2.9, "centre_eV": -4.47, "lower_mark_eV": -6.3, "upper_mark_eV": -0.8}, "O 2p": {"electrons_per_atom": 4.8, "centre_eV": -3.97, "lower_mark_eV": -6.0, "upper_mark_eV": -2.1}}, "shares_within_0.3_eV_of_the_valence_band_top_percent": {"V 3d": 73, "O 2p": 23, "Lu 5d": 2, "the rest": 2}, "shares_within_0.3_eV_of_the_conduction_band_bottom_percent": {"V 3d": 76, "O 2p": 19, "Lu 5d": 2, "the rest": 3}, "shares_of_the_highest_filled_state_percent": {"V 3d": 70, "O 2p": 27, "Lu 5d": 1, "the rest": 2}, "shares_of_the_lowest_empty_state_percent": {"V 3d": 79, "O 2p": 15, "Lu 5d": 3, "the rest": 3}}, "ground_state": {"method": "r²SCAN+U", "program": "our DFT code", "energy_above_hull_meV_per_atom": 63, "magnetic_order": "antiferromagnetic", "kind_of_order_is_decided_in_this_method": false}, "notes_on_the_results": {"notes": ["The remaining notes are on the crystal's structure and ground state.", "The crystal's relaxation began in space group C2/m with 9 atoms in the primitive cell, and didn't keep that symmetry.", "Against the structure on which the magnetic orders were first compared, the lowest one's relaxation strains the crystal by up to 1.5% and shifts atoms by up to 0.30 Å.", "The electrons with a U may settle in several states, and this is the lowest that a search found in this cell."]}, "run_times": {"this_property": ["Our DFT code, r²SCAN+U single point with density of states (36 atoms, 45 k-points, 462-point k-mesh for the density of states, spin-polarised): 4.9 min on 16 vCPUs (AMD EPYC)."]}}